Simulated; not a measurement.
{"formula": "Li2BaGeS4", "space_group": "I-42m", "property": "relaxed structure and formation energy", "method": {"name": "r²SCAN", "program": "dft", "known_error": "On compounds other than oxides and halides in our tests, it missed measured formation enthalpies by 0.06 eV per atom and volumes by 1.6% on average. Its competing phases and elements may have used any of our builds. Put on one zero, their energies agreed within 0.13 meV per atom in nine of ten, but about one magnetic run in fifty ended in another state."}, "notes": ["A learned potential took the relaxation's first steps, and DFT finished it. No distortion of lower symmetry was looked for, except any that an order of spins or orbitals brings, so the crystal may be unstable against one.", "The hull is built from a list of measured and predicted phases of these elements, in the same method. Most of those were relaxed by a learned potential and then loosely by DFT, which in a few left the potential's cell as it was.", "The formation energy is relative to bcc Li, bcc Ba, diamond Ge and orthorhombic S₈.", "Our list of phases has no other structure of this formula, so none was compared.", "The gap in r²SCAN is typically 20 to 30% too narrow, by our tests."], "values": {"formation_energy_eV_per_atom": -1.456, "energy_above_hull_meV_per_atom": 0, "cohesive_energy_eV_per_atom": 4.07, "band_gap_eV": 2.58, "gap_is_direct": true, "least_direct_gap_eV": 2.58, "density_g_per_cm3": 3.23, "volume_Å3_per_atom": 22.61, "magnetic_order": "none", "dimensions_of_bonding": 3, "is_polar": false, "nearest_neighbours_Å": {"Ge–S": 2.22, "Li–S": 2.53, "Ba–S": 3.18}, "neighbours": {"Li": "4 S at 2.53 Å [LiS₄, with angles of 95 and 146°]", "Ba": "8 S (4 at 3.18 and 4 at 3.32 Å) [BaS₈ triangular dodecahedron]", "Ge": "4 S at 2.22 Å [GeS₄ tetrahedron]", "S": "1 Ge at 2.22 Å, 2 Li at 2.53 Å and 2 Ba at 3.18 and 3.32 Å"}, "shortest_distances_of_other_pairs_Å": {"Li–Ba": 3.91, "Li–Ge": 3.91}, "lowest_mixture_of_other_formulas": [{"formula": "Li4GeS4", "space_group": "Pnma", "share_of_atoms": 0.562, "formation_energy_eV_per_atom": -1.211, "structure_is_from": "the Materials Project"}, {"formula": "Ba2GeS4", "space_group": "P2_1/m", "share_of_atoms": 0.438, "formation_energy_eV_per_atom": -1.717, "structure_is_by_analogy": true}], "energy_above_that_mixture_meV_per_atom": -23}, "measured": ["Measured: band gap 3.66 eV (powder).", "Measured: band gap 3.66 eV (tetragonal).", "Measured: density 3.303 g/cm³ (tetragonal, calculated from X-ray cell).", "Measured: density 3.303 g/cm³ (tetragonal, X-ray density)."], "structure": {"cell": {"a": 6.667, "c": 8.141}, "sites": [["Li", "4d", 0, 0.5, 0.25], ["Ba", "2a", 0, 0, 0], ["Ge", "2b", 0, 0, 0.5], ["S", "8i", 0.1916, 0.1916, 0.3415]], "relaxed_in": "r²SCAN", "before_relaxation": {"source": "a calculated one, made by putting other elements into a structure from the Materials Project or the Crystallography Open Database and relaxing it with the learned potential PET-OMat", "space_group": "I-42m", "cell": {"a": 6.684, "c": 8.276}, "sites": [["Li", "4d", 0, 0.5, 0.25], ["Ba", "2a", 0, 0, 0], ["Ge", "2b", 0, 0, 0.5], ["S", "8i", 0.192, 0.192, 0.3408]]}}, "notes_on_the_results": {"notes": ["Through its 4 S, Li shares edges with 4 Ba, and corners with 4 Li (Li–S–Li 137°) and 4 Ge. Through its 8 S, Ba shares edges with 8 Li and 2 Ge, and corners with 8 Ba and 4 Ge. Through its 4 S, Ge shares edges with 2 Ba, and corners with 8 Li and 4 Ba.", "The Ba₂GeS₄ in the mixture lies 19 meV per atom below a measured form, which is in space group Pnma (COD 1538526).", "The relaxed crystal is itself among the listed phases, one from Alexandria.", "No moments survive from a start with parallel spins.", "The band gap is direct, at the zone-boundary point k = (0, 0, 1). Here k is in the reciprocal axes of the conventional cell."]}, "run_times": {"relaxation_and_ground_state": ["r²SCAN single point, 2 runs (8 atoms): 5 s (192 k-points) and 7 s (75 k-points, spin-polarised) on 4 vCPUs (AMD EPYC).", "r²SCAN relaxation (8 atoms, 75 k-points, 5 steps): 5 s on 4 vCPUs (AMD EPYC).", "r²SCAN single point with band energies, 2 runs (8 atoms, 75 k-points): 4 s (bands at 10 k-points) and 7 s (bands at 59 k-points) on 4 vCPUs (AMD EPYC).", "Together these used 1.9 vCPU-minutes."]}}